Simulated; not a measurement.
{"formula": "SnHF3", "space_group": "P2_1/c", "property": "orbital make-up of the electronic states", "method": {"name": "r²SCAN+rVV10, with Löwdin's projections of the states", "program": "our DFT code", "known_error": "In our tests on 61 crystals, our DFT code and VASP agreed within 0.05 eV on a centre and 1 point on a share nine times in ten, but another choice of orbitals often changes a share by 10 to 60% of itself, and typically moves a centre by 0.1 eV, or by 0.3 for an early metal's d and 0.7 for a metal's p."}, "notes": ["Our DFT code projects the states on free atoms' orbitals, made orthogonal by Löwdin's method, and our own script averages over energy, so counts and shares are approximate.", "A shell's centre is the mean energy of the middle 80% of its filled states, over all its element's atoms, and its marks are the means around their 10% and 90% points. Its count includes its share of the bonds, so a formally empty shell has one too.", "What a shell has below the lowest energy that is counted, as in the 2s bands of N, O and F, is left out, so its count can be short.", "Energies are from the valence-band top, and states are counted down to −12 eV, or −17 for Sn 5s. A shell may have gaps between its marks, so its centre is a mean and needn't be a level. Weight in a distant band can pull a mark far out, and the centre too.", "The shares of the highest filled and the lowest empty state are means over any states that are degenerate with them. Those within 0.3 eV can differ, since a flatter band nearby can outweigh that state.", "The rest of the states lies in shells that aren't named, such as most elements' outer s, or in no orbital, as between the atoms.", "These states are calculated without spin–orbit coupling, which would split Sn 5p.", "The remaining notes are on the crystal's structure and ground state.", "The gap of a halide in r²SCAN+rVV10 is typically 25 to 35% too narrow, by our tests."], "caution": "The crystal's structure or ground state is in some doubt; see the notes after the results.", "values": {"filled_shells": {"Sn 5s": {"electrons_per_atom": 1.7, "centre_eV": -3.19, "lower_mark_eV": -7.4, "upper_mark_eV": -0.3}, "Sn 5p": {"electrons_per_atom": 0.8, "centre_eV": -3.47, "lower_mark_eV": -5.8, "upper_mark_eV": -0.5}, "H 1s": {"electrons_per_atom": 0.3, "centre_eV": -7.84, "lower_mark_eV": -8.0, "upper_mark_eV": -6.6}, "F 2p": {"electrons_per_atom": 5.6, "centre_eV": -4.32, "lower_mark_eV": -7.2, "upper_mark_eV": -3.0}}, "shares_within_0.3_eV_of_the_valence_band_top_percent": {"Sn 5s": 54, "F 2p": 30, "Sn 5p": 15, "the rest": 1}, "shares_within_0.3_eV_of_the_conduction_band_bottom_percent": {"Sn 5p": 78, "F 2p": 8, "H 1s": 2, "Sn 5s": 1, "the rest": 12}, "shares_of_the_highest_filled_state_percent": {"Sn 5s": 53, "F 2p": 30, "Sn 5p": 16, "the rest": 1}, "shares_of_the_lowest_empty_state_percent": {"Sn 5p": 76, "F 2p": 9, "H 1s": 2, "Sn 5s": 1, "the rest": 12}}, "structure": {"cell": {"a": 7.475, "b": 5.34, "c": 9.513, "beta": 132.01}, "sites": [["Sn", "4e", 0.2024, 0.0993, 0.2416], ["H", "4e", 0.2407, 0.6053, 0.0878], ["F", "4e", 0.0976, 0.1425, 0.9642], ["F", "4e", 0.0935, 0.6527, 0.8897], ["F", "4e", 0.345, -0.0848, 0.7247]], "relaxed_in": "r²SCAN+rVV10", "starting_structure": "a calculated one from the Alexandria database"}, "ground_state": {"method": "r²SCAN+rVV10", "program": "our DFT code", "energy_above_hull_meV_per_atom": 16, "magnetic_order": "none"}, "notes_on_the_results": {"notes": ["The remaining notes are on the crystal's structure and ground state.", "The crystal's relaxation moved far from the starting structure."]}, "run_times": {"this_property": ["Our DFT code, r²SCAN+rVV10 single point with density of states (20 atoms, 80 k-points, 704-point k-mesh for the density of states): 32 s on 16 vCPUs (Intel Xeon)."]}}